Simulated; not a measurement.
{"formula": "Rb6OTe2", "space_group": "P-3m1", "property": "refractive index and optical absorption", "method": {"name": "r²SCAN+rVV10 by independent particles, moved to HSE06's gap, without excitons, local fields, phonons or spin–orbit coupling", "program": "dft", "known_error": "In our tests on 54 crystals with direct gaps over 1.2 eV, it missed the refractive index measured below the gap by 3% on average, while Abbe numbers were about a quarter too high, and absorption near the edge was often only half the measured."}, "notes": ["If p, d or f levels of Te form a band edge, spin–orbit coupling mixes them, which can shrink the spread between polarisations.", "The onsets share the error of HSE06's gap. In our tests on 150 semiconductors to which it gave 1 to 4 eV, HSE06 missed the measured gap by 0.3 eV on average, and was up to about 1 eV too narrow in ionic ones.", "The remaining notes are on the crystal's structure and ground state.", "The gap in r²SCAN+rVV10 is typically 20 to 30% too narrow, by our tests."], "caution": "Some of these results are doubtful; see the notes after them.", "structure": {"cell": {"a": 7.793, "c": 6.181}, "sites": [["Rb", "6i", 0.1718, 0.8282, 0.2268], ["O", "1a", 0, 0, 0], ["Te", "2d", "1/3", "2/3", 0.7383]], "relaxed_in": "r²SCAN+rVV10", "starting_structure": "a calculated one from the Alexandria database"}, "values": {"refractive_index_at_long_wavelengths": 1.95, "electronic_permittivity": 3.79, "refractive_index_at_589_nm": 2.06, "refractive_index_at_589_nm_by_polarisation": {"across c": 2.05, "along c": 2.09}, "birefringence_at_long_wavelengths": 0.022, "birefringence_at_589_nm": 0.037, "abbe_number": null, "onset_of_direct_absorption_at_1_per_μm_eV": 2.61, "onset_above_band_gap_eV": 0.08, "onset_of_direct_absorption_at_10_per_μm_eV": 3.38, "direct_absorption_at_589_nm_per_μm": 0, "efficiency_of_an_ideal_solar_cell_0.5_μm_thick_by_direct_absorption_percent": 9.7}, "ground_state": {"method": "r²SCAN+rVV10", "program": "dft", "energy_above_hull_meV_per_atom": 0, "magnetic_order": "none"}, "notes_on_the_results": {"notes": ["Every transition is moved up by 0.69 eV, which makes the least direct gap 2.53 eV, as in HSE06. That is also its band gap.", "The transition across r²SCAN+rVV10's least direct gap, at Γ, is allowed: its Kane energy 2|p|²/m is 1.14 eV, as a mean over polarisations (1.7 across c and 0.00 along c). That is summed over the 2 transitions within about 0.03 eV of the lowest.", "Some polarisation reaches 1 per μm at 2.56 eV, and at 2.82 eV all of them do, a spread of 0.26 eV. By axis, it is first reached at 2.56 eV across c and 2.82 eV along c.", "Up to 10 eV, the mean ε₂, smoothed by 0.1 eV, has peaks of 1.6 at 3.5 eV, 1.4 at 4.1 eV and 7.9 at 5.6 eV.", "The mean index rises by 0.1418 from 656 to 486 nm, for an Abbe number of 7.5, which doesn't count, since the crystal absorbs at or near those wavelengths.", "Sunlight (AM1.5G) offers 5.9 mA/cm² above the band gap of 2.53 eV, of which a film 500 nm thick on a mirror, with no reflection at its front, absorbs 4.8. With only the radiative loss of a perfect absorber with that gap, a film's efficiency would be 9.7%.", "Spin–orbit coupling, which is left out, narrows the least direct gap by 0.17 eV, and may move the onsets by as much."]}, "run_times": {"this_property": ["HSE06 single point with band energies (9 atoms, 36 k-points, bands at 2 k-points): 12 s on 16 vCPUs (AMD EPYC).", "r²SCAN+rVV10 single point with independent-particle optics (9 atoms, 80 k-points, 102 bands, k·p interpolation between the k-points): 22 s on 4 vCPUs (AMD EPYC).", "r²SCAN+rVV10 single point with independent-particle optics (9 atoms, 80 k-points, 1 k-point for the optics, 19 empty bands): 14 s on 4 vCPUs (AMD EPYC).", "Together these used 5.6 vCPU-minutes."]}}